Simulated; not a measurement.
{"material": "amorphous SiO₂/largely crystalline HfO₂ with an oxide layer of 50% Be and 50% V, at 10.9×10¹⁴ cations/cm²", "family": "thinner and thicker dipole layers between amorphous silica and largely crystalline hafnia", "design": {"dopant": "V", "codopant": "Be", "share": 50, "cations": 12}, "added_cations_1e14_per_cm2": {"Be": 5.44, "V": 5.44}, "method": "Learned potentials made this structure. NEP89 quenched the two films, and PET-MAD relaxed them, and then, with every mass set to 25 u, melted the middle of the stack at 5000 K, held it at 3200 K for 4.5 ps, cooled it to 1400 K in 9 ps and then to 100 K, and relaxed it. r²SCAN at 500 eV (PAW, Γ point, dipole correction) then relaxed it for up to 12 steps, towards 0.12 eV/Å. Atoms tagged 0 stayed where the potentials put them, and those tagged 2 moved as one body. The undoped stacks' and crystalline oxides' values were calculated beforehand in the DFT code, with the same PAW files. A threshold shift is the vacuum step of a blank, which is the same stack with a layer of HfO₂, less this stack's. The blank's layer has as many cations as this one. What HSE06 adds to the blank is taken from a blank with eight. No cell was tested for whether bonds still join the silica to the hafnia.", "check_against_measurements": "At this dose the method failed its check. With La, Al and Y, mean shifts from the blank were 0.37 V off, where predicting no shift gives 0.29, though the three came out in the measured order. From the stack with no layer, which wasn't the check's zero, they were 0.20 V off. The measured values were interpolated or scaled from other doses, and the other elements and quantities are unchecked at this one. No measured shift was compared for Be. No measured shift was compared for V.", "limits": "There is no silicon channel, gate metal or fixed charge, and the layer was put at the interface by hand. The potentials have no explicit long-range electrostatics. PET-MAD's energies favour large dipoles more than r²SCAN's do, so it probably exaggerates differences between layers. The slab's free faces can set its gap. The melt's height is fixed by an assumed volume for each oxide, which the added thickness mostly repeats.", "note": "This is one small glass. Its step scatters from glass to glass by 0.6 to 1.2 V, depending on the layer, so only the mean of many is a prediction. A state's shares are as the DFT code divides it among the atoms, and another division would give other shares.", "zero_of_the_shifts": "The blank only adds HfO₂ to HfO₂, which should shift nothing, yet its vacuum step lies 0.41 ± 0.05 V from that of the stack with no layer, for an unknown cause. So the zero of these shifts is unsure by about that much, and those from the blank were mostly more negative than the measured ones. This layer's mean shift is negative from the blank and positive from the stack with no layer, so the calculation doesn't show which way it moves a threshold.", "threshold_shift_of_all_cells_V": {"mean": -0.042, "standard_error": 0.078, "cells": 124, "mean_from_the_stack_with_no_layer": 0.357}, "r2SCAN": {"vacuum_step_hafnia_less_silica_eV": -1.385, "slab_gap_eV": 1.706, "highest_filled_state_shares": {"O": 0.93, "Si": 0.03, "Hf": 0.0, "V": 0.02, "Be": 0.02}, "lowest_empty_state_shares": {"O": 0.25, "Si": 0.0, "Hf": 0.01, "V": 0.73, "Be": 0.0}, "threshold_shift_V": -0.591, "largest_force_left_eV_per_angstrom": 0.099, "dopants": {"Be": {"effective_coordination_number": 3.35, "oxygen_bond_angstrom": 1.588, "share_of_its_oxygens_on_Si": 0.3, "share_of_its_oxygens_on_Hf": 0.35}, "V": {"effective_coordination_number": 3.98, "oxygen_bond_angstrom": 1.722, "share_of_its_oxygens_on_Si": 0.05, "share_of_its_oxygens_on_Hf": 0.45}}, "Si_O_Si_bridges": 44, "oxygens_on_one_Si": 7, "O_O_bonds": 0}, "structure_from_the_learned_potentials": {"cell_angstrom": [10.5, 10.5, 30.0], "elements": "O O Si O Si O O O O O Si Si O O O O O O O Si O O Si O O O O O Si O O O O Si O Si O Si O O Si O O O Si O O O Si O Si Si Si Si Si O O O O O O O O O Si Si Si Si O Si O Si Hf O O O Hf Hf O O O O O O Hf Hf O O O O O O O O O O O O O O O Hf Hf O O Hf Hf O O Hf Hf O O O Hf O O Hf Hf Hf O Hf O O O O O Hf O O Hf Hf O Hf O O O O Hf Hf O O Hf Hf O V O O O V V Be O O Be O V V O Be O O O O V O O O O Be O O Be Be O O O", "tags": "000100110111100000111011001101010000010101100100101111111100111110000000112212212121222121111221222222112111122221221122112121122211211112121112111111111111111111111111111111111", "positions_angstrom": [[3.497, 2.172, 6.324], [4.709, 10.22, 8.651], [0.591, 2.062, 8.686], [7.379, 2.467, 9.372], [2.102, 1.363, 6.334], [1.678, 7.81, 5.226], [0.62, 2.105, 10.279], [3.495, 3.973, 11.944], [9.574, 1.588, 8.342], [8.721, 0.248, 10.413], [6.963, 3.955, 9.72], [9.374, 5.126, 11.397], [5.738, 3.81, 10.723], [1.025, 2.388, 5.669], [9.637, 4.157, 6.417], [4.038, 8.484, 5.878], [7.383, 0.137, 8.293], [5.687, 0.768, 6.484], [4.39, 8.409, 11.09], [4.803, 4.83, 11.548], [10.16, 6.192, 10.444], [10.448, 8.305, 8.959], [4.602, 1.053, 9.664], [8.282, 4.56, 10.359], [1.365, 6.654, 7.607], [8.922, 6.267, 8.038], [8.402, 8.099, 10.195], [2.294, 7.724, 9.869], [2.509, 8.99, 5.984], [10.445, 9.2, 11.802], [2.26, 10.498, 5.459], [3.307, 1.587, 10.493], [4.19, 7.248, 8.255], [8.236, 1.189, 9.161], [9.948, 6.637, 5.691], [6.011, 10.142, 7.625], [7.526, 5.428, 5.997], [3.881, 7.379, 9.913], [5.747, 3.474, 6.399], [5.332, 9.883, 13.043], [4.978, 2.168, 6.938], [8.505, 5.787, 12.562], [10.457, 4.074, 11.906], [4.911, 2.234, 8.582], [9.001, 5.64, 6.546], [6.796, 7.711, 13.105], [5.216, 6.1, 6.359], [1.629, 1.094, 7.883], [0.294, 2.479, 11.848], [0.963, 3.523, 8.046], [3.992, 8.926, 12.608], [9.407, 7.084, 9.344], [5.677, 0.923, 12.448], [3.202, 2.366, 11.961], [7.075, 6.174, 13.284], [4.282, 5.947, 10.502], [2.525, 9.536, 12.691], [1.727, 2.192, 12.567], [6.573, 4.87, 8.452], [2.074, 9.091, 7.537], [7.001, 1.536, 12.962], [5.701, 0.757, 10.812], [9.632, 1.657, 12.495], [0.236, 9.952, 14.324], [9.286, 9.326, 10.792], [6.244, 4.941, 6.845], [4.938, 7.596, 6.887], [1.471, 7.997, 8.532], [6.199, 8.6, 7.159], [1.042, 6.544, 6.008], [1.518, 5.007, 5.724], [0.704, 3.779, 6.444], [6.819, 8.569, 17.333], [1.092, 10.272, 21.135], [6.34, 6.482, 22.959], [9.84, 3.958, 22.769], [6.412, 3.628, 20.658], [8.089, 5.366, 23.251], [8.085, 9.245, 24.705], [7.848, 10.424, 21.148], [6.34, 3.957, 22.767], [8.06, 5.035, 21.138], [2.839, 6.481, 22.96], [5.936, 8.689, 15.497], [4.589, 5.367, 23.251], [1.088, 0.119, 23.237], [8.092, 6.806, 24.771], [4.62, 10.352, 21.014], [9.838, 1.238, 22.951], [9.85, 5.017, 19.221], [4.799, 4.326, 17.452], [8.692, 1.828, 14.949], [4.567, 2.519, 20.882], [4.587, 9.246, 24.708], [4.589, 6.806, 24.774], [1.118, 5.147, 21.122], [6.336, 9.209, 22.755], [4.587, 3.992, 24.72], [9.839, 6.484, 22.949], [4.587, 1.55, 24.765], [9.84, 9.212, 22.753], [6.34, 7.956, 24.341], [4.766, 6.208, 19.167], [1.208, 7.781, 20.84], [2.839, 9.207, 22.754], [9.895, 9.021, 20.65], [0.989, 6.344, 19.374], [1.14, 2.677, 20.587], [4.363, 7.816, 20.38], [1.088, 5.366, 23.25], [9.84, 7.954, 24.336], [1.09, 3.993, 24.722], [1.088, 1.55, 24.767], [4.913, 7.396, 17.283], [2.839, 7.955, 24.342], [2.838, 1.233, 22.949], [3.124, 6.434, 15.763], [9.029, 5.952, 15.844], [9.839, 2.7, 24.349], [6.339, 2.699, 24.347], [8.116, 7.874, 20.955], [9.958, 3.654, 20.709], [8.088, 3.992, 24.723], [6.155, 2.484, 18.936], [2.837, 3.957, 22.766], [4.355, 1.674, 16.928], [0.68, 5.664, 14.65], [4.587, 0.117, 23.235], [1.084, 6.805, 24.771], [6.338, 1.234, 22.953], [4.697, 1.179, 19.301], [2.814, 3.768, 20.628], [8.088, 1.55, 24.769], [2.728, 9.117, 20.656], [2.859, 5.399, 19.202], [6.554, 4.975, 19.056], [7.404, 5.717, 14.81], [1.088, 9.245, 24.707], [8.224, 6.38, 19.52], [8.089, 0.12, 23.236], [8.58, 9.694, 16.784], [7.304, 3.463, 16.775], [6.313, 8.997, 20.621], [2.839, 2.699, 24.345], [2.333, 3.754, 16.176], [3.613, 3.117, 17.221], [6.11, 10.005, 18.773], [4.093, 7.854, 13.877], [9.855, 7.603, 19.172], [4.174, 7.86, 15.657], [1.664, 5.425, 15.914], [6.301, 3.744, 17.896], [4.344, 1.731, 12.897], [8.327, 2.452, 20.498], [0.992, 9.618, 12.935], [9.397, 10.461, 19.321], [2.201, 9.493, 17.624], [8.779, 2.722, 16.36], [5.744, 5.371, 12.739], [6.556, 8.958, 13.933], [3.133, 2.668, 18.84], [8.0, 9.743, 14.049], [9.797, 4.118, 16.142], [3.13, 9.172, 16.108], [9.293, 9.431, 15.053], [9.475, 7.75, 15.067], [0.794, 6.097, 17.204], [4.765, 5.083, 20.973], [6.508, 7.524, 19.17], [9.586, 0.145, 17.773], [2.118, 8.066, 18.511], [3.025, 10.392, 18.892], [8.435, 1.589, 13.422], [8.48, 0.93, 20.147], [9.41, 1.703, 17.549], [0.704, 10.101, 17.361], [8.042, 6.842, 17.355]]}, "structure_after_r2SCAN": {"cell_angstrom": [10.5, 10.5, 30.0], "elements": "O O Si O Si O O O O O Si Si O O O O O O O Si O O Si O O O O O Si O O O O Si O Si O Si O O Si O O O Si O O O Si O Si Si Si Si Si O O O O O O O O O Si Si Si Si O Si O Si Hf O O O Hf Hf O O O O O O Hf Hf O O O O O O O O O O O O O O O Hf Hf O O Hf Hf O O Hf Hf O O O Hf O O Hf Hf Hf O Hf O O O O O Hf O O Hf Hf O Hf O O O O Hf Hf O O Hf Hf O V O O O V V Be O O Be O V V O Be O O O O V O O O O Be O O Be Be O O O", "tags": "000100110111100000111011001101010000010101100100101111111100111110000000112212212121222121111221222222112111122221221122112121122211211112121112111111111111111111111111111111111", "positions_angstrom": [[3.497, 2.172, 6.324], [4.709, 10.22, 8.651], [0.591, 2.062, 8.686], [7.363, 2.456, 9.347], [2.102, 1.363, 6.334], [1.678, 7.81, 5.226], [0.657, 2.069, 10.271], [3.517, 3.906, 11.926], [9.574, 1.588, 8.342], [8.722, 0.236, 10.403], [6.995, 3.952, 9.703], [9.423, 5.076, 11.351], [5.79, 3.833, 10.727], [1.025, 2.388, 5.669], [9.637, 4.157, 6.417], [4.038, 8.484, 5.878], [7.383, 0.137, 8.293], [5.687, 0.768, 6.484], [4.478, 8.399, 10.98], [4.797, 4.805, 11.537], [10.175, 6.198, 10.442], [10.448, 8.305, 8.959], [4.615, 1.046, 9.653], [8.363, 4.512, 10.282], [1.365, 6.654, 7.607], [8.922, 6.267, 8.038], [8.403, 8.086, 10.188], [2.296, 7.705, 9.864], [2.509, 8.99, 5.984], [10.531, 9.2, 11.686], [2.26, 10.498, 5.459], [3.316, 1.54, 10.492], [4.19, 7.248, 8.255], [8.236, 1.189, 9.161], [9.948, 6.637, 5.691], [6.011, 10.142, 7.625], [7.526, 5.428, 5.997], [3.88, 7.346, 9.885], [5.747, 3.474, 6.399], [5.413, 9.837, 12.946], [4.978, 2.168, 6.938], [8.519, 5.632, 12.544], [10.541, 4.059, 11.847], [4.911, 2.234, 8.582], [9.001, 5.64, 6.546], [6.892, 7.648, 12.921], [5.216, 6.1, 6.359], [1.629, 1.094, 7.883], [0.324, 2.456, 11.826], [0.963, 3.523, 8.046], [4.081, 8.892, 12.496], [9.409, 7.077, 9.34], [5.701, 0.908, 12.427], [3.212, 2.307, 11.957], [7.089, 6.115, 13.216], [4.242, 5.917, 10.508], [2.623, 9.513, 12.577], [1.737, 2.13, 12.563], [6.573, 4.87, 8.452], [2.074, 9.091, 7.537], [6.996, 1.548, 12.985], [5.732, 0.786, 10.792], [9.617, 1.675, 12.43], [0.36, 9.891, 14.183], [9.32, 9.315, 10.735], [6.244, 4.941, 6.845], [4.938, 7.596, 6.887], [1.471, 7.997, 8.532], [6.199, 8.6, 7.159], [1.042, 6.544, 6.008], [1.518, 5.007, 5.724], [0.704, 3.779, 6.444], [6.967, 8.46, 17.115], [1.267, 10.144, 20.862], [6.506, 6.336, 22.694], [10.006, 3.813, 22.504], [6.582, 3.506, 20.396], [8.256, 5.221, 22.986], [8.251, 9.1, 24.44], [7.989, 10.313, 20.888], [6.506, 3.812, 22.502], [8.227, 4.902, 20.88], [3.005, 6.336, 22.696], [6.069, 8.604, 15.291], [4.755, 5.222, 22.986], [1.254, -0.027, 22.972], [8.259, 6.661, 24.506], [4.785, 10.231, 20.759], [10.005, 1.093, 22.686], [10.012, 4.891, 18.959], [4.995, 4.209, 17.17], [8.804, 1.604, 14.884], [4.736, 2.393, 20.629], [4.753, 9.101, 24.444], [4.755, 6.66, 24.509], [1.28, 5.013, 20.852], [6.502, 9.064, 22.491], [4.754, 3.847, 24.455], [10.006, 6.339, 22.684], [4.753, 1.405, 24.501], [10.006, 9.067, 22.489], [6.506, 7.811, 24.077], [4.93, 6.09, 18.91], [1.4, 7.648, 20.571], [3.005, 9.062, 22.49], [10.087, 8.892, 20.39], [1.153, 6.212, 19.106], [1.309, 2.552, 20.31], [4.516, 7.696, 20.111], [1.254, 5.221, 22.985], [10.006, 7.809, 24.071], [1.256, 3.847, 24.457], [1.255, 1.405, 24.503], [5.104, 7.282, 17.068], [3.005, 7.81, 24.077], [3.004, 1.088, 22.685], [3.256, 6.353, 15.603], [9.146, 5.869, 15.617], [10.005, 2.555, 24.084], [6.505, 2.554, 24.083], [8.295, 7.763, 20.707], [10.126, 3.521, 20.435], [8.254, 3.847, 24.459], [6.319, 2.374, 18.662], [3.003, 3.812, 22.501], [4.497, 1.568, 16.626], [0.889, 5.645, 14.365], [4.753, -0.028, 22.97], [1.25, 6.66, 24.506], [6.505, 1.088, 22.688], [4.865, 1.076, 19.043], [2.976, 3.645, 20.355], [8.255, 1.405, 24.505], [2.906, 8.996, 20.395], [3.024, 5.28, 18.917], [6.714, 4.869, 18.812], [7.405, 5.714, 14.756], [1.254, 9.1, 24.443], [8.396, 6.272, 19.282], [8.255, -0.025, 22.971], [8.735, 9.637, 16.551], [7.604, 3.461, 16.63], [6.477, 8.883, 20.373], [3.005, 2.554, 24.08], [2.493, 3.668, 15.914], [3.788, 3.018, 16.939], [6.273, 9.894, 18.518], [4.198, 7.754, 13.691], [10.035, 7.477, 18.934], [4.321, 7.752, 15.462], [1.789, 5.329, 15.668], [6.479, 3.662, 17.656], [4.346, 1.662, 12.896], [8.485, 2.325, 20.243], [1.096, 9.576, 12.79], [9.543, 10.338, 19.068], [2.347, 9.406, 17.374], [9.031, 2.648, 16.176], [5.718, 5.342, 12.744], [6.67, 8.9, 13.742], [3.32, 2.571, 18.571], [8.118, 9.696, 13.793], [10.018, 4.02, 15.737], [3.296, 9.088, 15.884], [9.393, 9.363, 14.834], [9.543, 7.666, 14.835], [0.872, 5.994, 16.94], [4.922, 4.958, 20.713], [6.675, 7.411, 18.947], [9.775, 0.082, 17.542], [2.25, 7.968, 18.231], [3.201, 10.287, 18.628], [8.45, 1.485, 13.366], [8.629, 0.805, 19.894], [9.697, 1.678, 17.386], [0.851, 10.022, 17.117], [8.235, 6.767, 17.153]]}, "run_times": ["melt and quench of 2 cells with the learned potential PET-MAD, 64 runs (177 atoms): 2,160 to 5,797 s each on 4 vCPUs (AMD EPYC, Intel Xeon).", "r²SCAN relaxation, 128 runs (177 atoms): 133 to 955 s each on 16 vCPUs (AMD EPYC, Intel Xeon).", "HSE06 single point, 4 runs (177 atoms): 702 to 1,275 s each on 16 vCPUs (AMD EPYC, Intel Xeon)."]}